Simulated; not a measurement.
{"formula": "YNi2B2C", "space_group": "I4/mmm", "property": "the elastic constants, and the bulk, shear and Young's moduli", "method": {"name": "small strains, starting from the crystal as relaxed in LAK", "program": "VASP 6.6.1", "run_in": "LAK", "as_run": ["VASP strained the relaxed crystal, in LAK."], "in_general": "The cell is strained slightly along each independent direction, its atoms are relaxed, and the elastic constants are read from the stresses, in the ground state's own method and magnetic order. The moduli are Hill's means for a dense polycrystal at 0 K. They say how a perfect crystal gives at first, and nothing of when it yields or breaks. Our DFT code, VASP or ABINIT gives the forces and stresses, and our own scripts fit the constants to them. Outside our DFT code they also relax the atoms, and they correct VASP's stress for its cutoff."}, "notes": ["VASP strained the relaxed crystal, in LAK."], "structure": {"cell": {"a": 3.547, "c": 10.569}, "sites": [["Y", "2a", 0, 0, 0], ["Ni", "4d", 0, 0.5, 0.25], ["B", "4e", 0, 0, 0.3592], ["C", "2b", 0, 0, 0.5]], "relaxed_in": "LAK", "starting_structure": "a calculated one from the Materials Project"}, "values": {"bulk_modulus_in_GPa": 180, "shear_modulus_in_GPa": 82, "Young's_modulus_in_GPa": 214}, "notes_on_the_results": {"notes": ["Elastic constants in GPa (atoms relaxed under strains of about 2%, x along a and y in the plane of a and b): C₁₁ = 280, C₁₂ = 139, C₁₃ = 127, C₃₃ = 277, C₄₄ = 67.6, C₆₆ = 145.", "A polycrystal, by Hill's mean: bulk modulus 180 GPa, shear modulus 82.2 GPa, Young's modulus 214 GPa, Poisson's ratio 0.30."]}, "run_times": {"this_calculation": ["The learned potential PET-OMat, finite-difference Hessian to precondition DFT's relaxation, 7 runs (6 atoms): 8 to 11 s each on 4 vCPUs, summing to 62 s.", "VASP, LAK relaxation in a fixed cell for the elastic constants, 7 runs (6 atoms, 19×19×19 k-mesh, spin-polarised): from 16 min (2 steps) to 3.9 h (6 steps) on 32 vCPUs, summing to 14 h.", "Together these used 432 vCPU-hours."]}}